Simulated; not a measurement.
{"material": "WSeTe on ZrSSe", "family": "stacked monolayers of transition-metal dichalcogenides", "design": {"first": "ZrSSe", "second": "WSeTe"}, "what": "The band offsets of one monolayer on another. The barrier for an electron is the second sheet's conduction edge less the first's, and for a hole the first's valence edge less the second's. Where a sheet's two faces are of different elements, the one named last faces the other sheet. A polar sheet's free structure may be given either way up. No sheet's stability was tested. Structures are Cartesian, in Å.", "method": "Each free sheet is relaxed in r²SCAN+rVV10 within its structure type, after a rough relaxation in PBEsol. Its band edges against the vacuum are HSE06's, with r²SCAN's shift by spin–orbit coupling. A slightly strained common cell, relaxed in r²SCAN+rVV10, adds the dipole that joining makes. It stands for a twisted or incommensurate stack, on which the spacing and binding depend. The sheets' mixing of states and screening of each other are left out, as are excitons, and an alloy is one ordered cell. All is in VASP, without spin polarisation.", "check_against_measurements": {"summary": "Five measured barriers for electrons, all between dichalcogenides of Mo, W or Pt, were missed by 0.07 eV on average, and the difference between two that share a sheet by 0.13 eV, against 0.29 for predicting no change. Three are differences of excitons' energies that neglect their binding, so are probably too small (Baranowski 2017, Catanzaro 2023, Zhao 2024), one is converted from a valence offset (Li 2021, with Goryca 2019's gaps), and the only one from tunnelling spectra was missed by 0.26 eV (Zhang 2025). No polar sheet, no sheet of Zr, Hf or Pd, and no gap or binding energy was checked.", "properties": {"barrier for electrons": {"bar": "missed, with only five measured junctions and four independent changes, where it asks for six of each (their error in a change was 0.13 eV, against 0.29 for predicting none)", "least_change_taken_as_resolved": "0.3 eV"}}, "failed": {"barrier for holes": "an error in a change of 1.12 eV, against a bar of 0.35 and 1.07 for predicting no change, mostly through three doubtful measurements among nine"}}, "caution": "Some of these results are doubtful; see the notes after them.", "first": {"name": "ZrSSe", "formula": "ZrSeS", "structure_type": "octahedra, like CdI₂", "edges_against_the_facing_vacuum_eV": {"r2SCAN": {"valence": -6.253, "conduction": -5.174}, "HSE06": {"valence": -6.505, "conduction": -5.016}, "HSE06_with_spin_orbit_shift": {"valence": -6.389, "conduction": -5.012}}, "edges_in_this_cell's_zone": ["Γ", "M"], "gap_eV": 1.376, "least_direct_gap_eV": 1.981, "vacuum_rise_from_far_to_facing_side_eV": 0.084, "before_relaxing": {"symbols": ["S", "Zr", "Se"], "cell": [[3.6751, 0.0, 0.0], [-1.83755, 3.18273, 0.0], [0.0, 0.0, 17.151943]], "positions": [[-0.0, 2.12182, 7.0], [0.0, 0.0, 8.450097], [1.83755, 1.06091, 10.151943]]}, "relaxed": {"symbols": ["S", "Zr", "Se"], "cell": [[3.73564, 0.0, 0.0], [-1.86782, 3.235159, 0.0], [0.0, 0.0, 17.006284]], "positions": [[-0.0, 2.156773, 7.0], [-0.0, 0.0, 8.38677], [1.86782, 1.078386, 10.006284]]}}, "second": {"name": "WSeTe", "formula": "WTeSe", "structure_type": "trigonal prisms, like MoS₂", "edges_against_the_facing_vacuum_eV": {"r2SCAN": {"valence": -4.731, "conduction": -3.255}, "HSE06": {"valence": -4.903, "conduction": -3.104}, "HSE06_with_spin_orbit_shift": {"valence": -4.648, "conduction": -3.154}}, "edges_in_this_cell's_zone": ["K", "K"], "gap_eV": 1.493, "least_direct_gap_eV": 1.493, "vacuum_rise_from_far_to_facing_side_eV": -0.772, "before_relaxing": {"symbols": ["Se", "W", "Te"], "cell": [[3.3667, 0.0, 0.0], [-1.68335, 2.915648, 0.0], [0.0, 0.0, 17.626594]], "positions": [[-0.0, 1.943765, 7.0], [0.0, 0.0, 8.681272], [-0.0, 1.943765, 10.626594]]}, "relaxed": {"symbols": ["Se", "W", "Te"], "cell": [[3.420132, 0.0, 0.0], [-1.710066, 2.961921, 0.0], [0.0, 0.0, 17.471381]], "positions": [[-0.0, 1.974614, 7.0], [-0.0, 0.0, 8.614194], [-0.0, 1.974614, 10.471381]]}}, "alignment": "type III by the free sheets, with the conduction edge of ZrSSe 0.36 eV below the valence edge of WSeTe. The dipole would part those edges by 0.12 eV, but it includes electrons that cross between the sheets, which can't open a gap", "barriers_from_first_into_second_eV": {"electron": 1.37, "hole": -1.253}, "stack": {"principal_strains": [[0.0192, 0.0192], [-0.0182, -0.0182]], "spacing_A": 3.661, "rigid_binding_meV_per_A2": 16.29, "rise_of_second_sheet_by_the_dipole_eV": -0.488, "before_relaxing": {"symbols": ["S", "Zr", "Se", "S", "Zr", "Se", "S", "Zr", "Se", "S", "Zr", "Se", "S", "Zr", "Se", "S", "Zr", "Se", "S", "Zr", "Se", "Se", "W", "Te", "Se", "W", "Te", "Se", "W", "Te", "Se", "W", "Te", "Se", "W", "Te", "Se", "W", "Te", "Se", "W", "Te", "Se", "W", "Te", "Se", "W", "Te"], "cell": [[10.073747, 0.0, 0.0], [-5.036873, 8.724121, 0.0], [0.0, 0.0, 23.906665]], "positions": [[4.31732, 0.830869, 7.0], [6.47598, 1.246303, 8.38677], [5.036874, 2.90804, 10.006284], [3.597766, 4.569778, 7.0], [5.756427, 4.985212, 8.38677], [4.317321, 6.646949, 10.006284], [0.719553, 2.077172, 7.0], [2.878213, 2.492606, 8.38677], [1.439107, 4.154343, 10.006284], [2.878213, 8.308687, 7.0], [0.0, 0.0, 8.38677], [8.634641, 1.661737, 10.006284], [-0.0, 5.816081, 7.0], [2.15866, 6.231515, 8.38677], [0.719554, 7.893252, 10.006284], [7.195533, 3.323475, 7.0], [-0.719553, 3.738909, 8.38677], [-2.15866, 5.400646, 10.006284], [-3.597767, 7.062384, 7.0], [-1.439107, 7.477818, 8.38677], [2.15866, 0.415434, 10.006284], [-1.368958, 5.016734, 16.906665], [-3.047915, 5.986081, 15.292471], [-1.368958, 5.016734, 13.435284], [1.988958, 5.016734, 16.906665], [0.31, 5.986081, 15.292471], [1.988958, 5.016734, 13.435284], [5.346874, 5.016734, 16.906665], [3.667916, 5.986081, 15.292471], [5.346874, 5.016734, 13.435284], [0.31, 2.108694, 16.906665], [-1.368958, 3.07804, 15.292471], [0.31, 2.108694, 13.435284], [3.667916, 2.108694, 16.906665], [1.988958, 3.07804, 15.292471], [3.667916, 2.108694, 13.435284], [7.025831, 2.108694, 16.906665], [5.346873, 3.07804, 15.292471], [7.025831, 2.108694, 13.435284], [-3.047915, 7.924774, 16.906665], [0.31, 0.17, 15.292471], [-3.047915, 7.924774, 13.435284], [0.31, 7.924774, 16.906665], [3.667916, 0.17, 15.292471], [0.31, 7.924774, 13.435284], [3.667916, 7.924774, 16.906665], [7.025831, 0.17, 15.292471], [3.667916, 7.924774, 13.435284]]}, "relaxed": {"symbols": ["S", "Zr", "Se", "S", "Zr", "Se", "S", "Zr", "Se", "S", "Zr", "Se", "S", "Zr", "Se", "S", "Zr", "Se", "S", "Zr", "Se", "Se", "W", "Te", "Se", "W", "Te", "Se", "W", "Te", "Se", "W", "Te", "Se", "W", "Te", "Se", "W", "Te", "Se", "W", "Te", "Se", "W", "Te", "Se", "W", "Te"], "cell": [[10.073747, 0.0, 0.0], [-5.036873, 8.724121, 0.0], [0.0, 0.0, 24.133158]], "positions": [[4.316109, 0.832525, 7.000624], [6.476439, 1.248347, 8.352185], [5.039874, 2.909444, 9.952435], [3.598948, 4.570547, 7.0], [5.755811, 4.984446, 8.3499], [4.317568, 6.643729, 9.950839], [0.719854, 2.076298, 7.000297], [2.878968, 2.491962, 8.352085], [1.435686, 4.149004, 9.945468], [2.880888, 8.309668, 7.000529], [-1.3e-05, 0.00026, 8.357289], [8.635729, 1.661436, 9.952413], [-0.00021, 5.815152, 7.002938], [2.160085, 6.233465, 8.352025], [0.724574, 7.892822, 9.936633], [7.195996, 3.321177, 7.000058], [-0.717269, 3.737317, 8.353494], [-2.164487, 5.40461, 9.943255], [-3.598743, 7.063263, 7.000415], [-1.441017, 7.476803, 8.35251], [2.16052, 0.42002, 9.948786], [-1.370073, 5.014776, 17.132203], [-3.047912, 5.983333, 15.494065], [-1.363063, 5.014488, 13.613332], [1.990687, 5.016211, 17.131895], [0.311568, 5.985416, 15.499086], [1.992396, 5.02252, 13.611179], [5.346024, 5.015874, 17.130478], [3.6706, 5.987715, 15.492863], [5.348462, 5.015935, 13.602055], [0.30969, 2.108216, 17.129662], [-1.368656, 3.075637, 15.49234], [0.312557, 2.109416, 13.602584], [3.666653, 2.10968, 17.130726], [1.989293, 3.07873, 15.492053], [3.665382, 2.107547, 13.604298], [7.024278, 2.109627, 17.130514], [5.34557, 3.078321, 15.491162], [7.022778, 2.109289, 13.603872], [-3.050357, 7.923869, 17.131037], [0.309855, 0.17022, 15.491073], [-3.048017, 7.918589, 13.608189], [0.308744, 7.925878, 17.133158], [3.664726, 0.170875, 15.495878], [0.305812, 7.924803, 13.619611], [3.667744, 7.925545, 17.130472], [7.025595, 0.171959, 15.494741], [3.664954, 7.928019, 13.605692]]}}, "notes_on_the_results": {"warnings": ["Whatever its alignment is said to be, the junction has next to no gap, by HSE06's or r²SCAN's edges or at the k-points of the strained stack. Electrons can then cross between the sheets, which the stack's coarse k-mesh counts badly, so the dipole, the barriers and the type of alignment are unreliable."]}, "run_times": ["r²SCAN+rVV10 relaxation of a free sheet in VASP, on 9×9 k-points, 2 runs (3 atoms): 325 to 398 s each on 16 vCPUs (AMD EPYC, Intel Xeon).", "r²SCAN and HSE06 bands of a free sheet in VASP, on 12×12 k-points (3 atoms): 125 s on 16 vCPUs (Intel Xeon).", "r²SCAN bands of a free sheet with spin–orbit coupling in VASP, on 24×24 k-points (3 atoms): 272 s on 16 vCPUs (AMD EPYC).", "r²SCAN and HSE06 bands of a free sheet in VASP, on 18×18 k-points (3 atoms): 241 s on 16 vCPUs (Intel Xeon).", "r²SCAN bands of a free sheet with spin–orbit coupling in VASP, on 36×36 k-points (3 atoms): 333 s on 16 vCPUs (AMD EPYC).", "r²SCAN+rVV10 search for the stack's spacing in VASP, on 2×2 k-points (48 atoms): 1,874 s on 16 vCPUs (Intel Xeon).", "r²SCAN+rVV10 relaxation of the stack in VASP, on 2×2 k-points (48 atoms): 2,000 s on 16 vCPUs (Intel Xeon).", "r²SCAN+rVV10 energy and dipole of the stack in VASP, on 2×2 k-points (48 atoms): 893 s on 16 vCPUs (AMD EPYC).", "r²SCAN+rVV10 energy and dipole of the stack's lower sheet in VASP, on 2×2 k-points (21 atoms): 354 s on 16 vCPUs (AMD EPYC).", "r²SCAN+rVV10 energy and dipole of the stack's upper sheet in VASP, on 2×2 k-points (27 atoms): 577 s on 16 vCPUs (Intel Xeon)."]}